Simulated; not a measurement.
{"material": "amorphous Ti₀.₇Si₀.₃O₂ on GaN", "family": "amorphous insulators on GaN and silicon carbide", "design": {"channel": "GaN", "host": "Ti", "guest": "Si", "share": 0.3, "nitrogen": 0}, "what": "one periodic stack of amorphous Ti₀.₇Si₀.₃O₂ and GaN(0001), with two interfaces", "formula": "Ga120Ti26H18N120O83Si11", "method": "Quenched from the melt with the learned potential PET-MAD, and partly relaxed in r²SCAN with the channel's inner planes held. The barriers use this stack's line-up, HSE06 edges for the channel, and dielectric-dependent PBE0 edges for the vibrating glass. The channel is two mirrored halves, whose backs are capped with hydrogen and face each other across a gap.", "check_against_measurements": {"summary": "Barriers for holes were compared with 18 photoemission values from three groups, mostly of simple oxides on GaN. A change of insulator within one group's values was 0.63 eV off, against 1.03 eV for predicting no change, but among the metal oxides alone it was hardly better than predicting no change. Barriers for electrons failed the same check (1.6 eV off, no better than no change), and oxynitrides, the interface's own dipole and the other properties are unchecked.", "properties": {"barrier for holes": {"bar": "missed, with an error in a change of 0.63 eV, where 0.5 was allowed and predicting no change gives 1.03", "least_change_taken_as_resolved": "0.65 eV"}}, "failed": {"barrier for electrons": "an error in a change of 1.63 eV, against a bar of 0.50 and 1.60 for predicting no change"}}, "known_limit": "Against 12 measured cases on GaN and SiC, ten of this method's conduction edges were within about 0.8 eV, as often high as low. MgO's was about 3 eV too low, and that of an oxide of Al and Ti 1.5 eV too high. So a change in the barrier for electrons between insulators was no better than predicting none.", "caveats": ["By our own rule, a cell is partly crystallised if its cations' strongest Bragg peak is over half a perfect crystal's. Glassy ones have 0.15 to 0.4 of it, and some lie between.", "The hybrid's gaps of these glasses can miss those of real films by about 2 eV either way. Silica's is 9.9 eV against a measured 8.9 (Afanas'ev and Stesmans, 2000), and MgO's barriers on GaN are 2.3 eV for holes and 0.1 for electrons, against a measured 1.2 and 2.8 (Supardan and colleagues, 2019)."], "against_photoemission": "This very pair wasn't compared. In the check's TiO₂ on GaN, the insulator's conduction edge over the channel's valence edge is 0.53 eV above one group's measured value, and the barrier for holes is 0.34 eV above one group's measured value. This design may miss by another amount.", "quench_ps": 13.8, "partly_crystallised": false, "strongest_bragg_peak_of_the_cations": 0.182, "barriers_ev": {"electrons": 1.259, "holes": 1.491}, "r2scan_gap_at_one_k_point_ev": 2.166, "largest_force_left_ev_angstrom": 0.053, "structure_from_learned_potential": {"lattice_angstrom": [[9.567, 5.524, 0.0], [-9.567, 5.524, 0.0], [0.0, 0.0, 46.551]], "sites_fractional": [["Ga", 0.9987, 0.5028, 0.604], ["Ga", 0.1648, 0.8342, 0.6032], ["Ga", 0.9951, 0.0011, 0.6033], ["Ga", 0.1614, 0.3352, 0.6025], ["Ga", 0.3373, 0.6682, 0.6038], ["Ga", 0.3297, 0.1666, 0.5956], ["Ga", 0.49, 0.4953, 0.6016], ["Ga", 0.6664, 0.8378, 0.602], ["Ga", 0.5005, 0.0022, 0.6033], ["Ga", 0.6653, 0.337, 0.6031], ["Ga", 0.8312, 0.6693, 0.6037], ["Ga", 0.8312, 0.1692, 0.6015], ["N", 0.17, 0.6692, 0.5901], ["N", 0.3315, 0.9999, 0.5891], ["N", 0.1638, 0.1673, 0.5884], ["N", 0.3276, 0.4991, 0.5881], ["N", 0.4997, 0.8363, 0.589], ["N", 0.497, 0.3331, 0.588], ["N", 0.6611, 0.6637, 0.5902], ["N", 0.8312, 0.0014, 0.5875], ["N", 0.6638, 0.1707, 0.5894], ["N", 0.8312, 0.5035, 0.5894], ["N", 0.9976, 0.8356, 0.5893], ["N", 0.9972, 0.339, 0.5881], ["Ga", 0.1672, 0.6662, 0.5478], ["Ga", 0.3331, 0.9981, 0.5464], ["Ga", 0.1644, 0.1667, 0.5462], ["Ga", 0.332, 0.5, 0.5467], ["Ga", 0.4999, 0.8333, 0.5472], ["Ga", 0.5013, 0.3347, 0.5459], ["Ga", 0.6666, 0.6666, 0.5474], ["Ga", 0.8332, 0.0002, 0.5466], ["Ga", 0.6666, 0.1673, 0.5473], ["Ga", 0.8338, 0.5008, 0.5474], ["Ga", 0.9995, 0.8338, 0.5474], ["Ga", 0.9995, 0.3346, 0.5469], ["N", 0.0, 0.5, 0.5332], ["N", 0.1667, 0.8333, 0.5332], ["N", 0.0, 0.0, 0.5332], ["N", 0.1667, 0.3333, 0.5332], ["N", 0.3333, 0.6667, 0.5332], ["N", 0.3333, 0.1667, 0.5332], ["N", 0.5, 0.5, 0.5332], ["N", 0.6667, 0.8333, 0.5332], ["N", 0.5, 0.0, 0.5332], ["N", 0.6667, 0.3333, 0.5332], ["N", 0.8333, 0.6667, 0.5332], ["N", 0.8333, 0.1667, 0.5332], ["Ga", 0.0, 0.5, 0.4911], ["Ga", 0.1667, 0.8333, 0.4911], ["Ga", 0.0, 0.0, 0.4911], ["Ga", 0.1667, 0.3333, 0.4911], ["Ga", 0.3333, 0.6667, 0.4911], ["Ga", 0.3333, 0.1667, 0.4911], ["Ga", 0.5, 0.5, 0.4911], ["Ga", 0.6667, 0.8333, 0.4911], ["Ga", 0.5, 0.0, 0.4911], ["Ga", 0.6667, 0.3333, 0.4911], ["Ga", 0.8333, 0.6667, 0.4911], ["Ga", 0.8333, 0.1667, 0.4911], ["N", 0.1667, 0.6667, 0.4774], ["N", 0.3333, 1.0, 0.4774], ["N", 0.1667, 0.1667, 0.4774], ["N", 0.3333, 0.5, 0.4774], ["N", 0.5, 0.8333, 0.4774], ["N", 0.5, 0.3333, 0.4774], ["N", 0.6667, 0.6667, 0.4774], ["N", 0.8333, 1.0, 0.4774], ["N", 0.6667, 0.1667, 0.4774], ["N", 0.8333, 0.5, 0.4774], ["N", 0.0, 0.8333, 0.4774], ["N", 1.0, 0.3333, 0.4774], ["Ga", 0.1667, 0.6667, 0.4353], ["Ga", 0.3333, 1.0, 0.4353], ["Ga", 0.1667, 0.1667, 0.4353], ["Ga", 0.3333, 0.5, 0.4353], ["Ga", 0.5, 0.8333, 0.4353], ["Ga", 0.5, 0.3333, 0.4353], ["Ga", 0.6667, 0.6667, 0.4353], ["Ga", 0.8333, 1.0, 0.4353], ["Ga", 0.6667, 0.1667, 0.4353], ["Ga", 0.8333, 0.5, 0.4353], ["Ga", 0.0, 0.8333, 0.4353], ["Ga", 1.0, 0.3333, 0.4353], ["N", 0.0, 0.5, 0.4216], ["N", 0.1667, 0.8333, 0.4216], ["N", 0.0, 0.0, 0.4216], ["N", 0.1667, 0.3333, 0.4216], ["N", 0.3333, 0.6667, 0.4216], ["N", 0.3333, 0.1667, 0.4216], ["N", 0.5, 0.5, 0.4216], ["N", 0.6667, 0.8333, 0.4216], ["N", 0.5, 0.0, 0.4216], ["N", 0.6667, 0.3333, 0.4216], ["N", 0.8333, 0.6667, 0.4216], ["N", 0.8333, 0.1667, 0.4216], ["Ga", 0.0, 0.5, 0.3796], ["Ga", 0.1667, 0.8333, 0.3796], ["Ga", 0.0, 0.0, 0.3796], ["Ga", 0.1667, 0.3333, 0.3796], ["Ga", 0.3333, 0.6667, 0.3796], ["Ga", 0.3333, 0.1667, 0.3796], ["Ga", 0.5, 0.5, 0.3796], ["Ga", 0.6667, 0.8333, 0.3796], ["Ga", 0.5, 0.0, 0.3796], ["Ga", 0.6667, 0.3333, 0.3796], ["Ga", 0.8333, 0.6667, 0.3796], ["Ga", 0.8333, 0.1667, 0.3796], ["N", 0.1667, 0.6667, 0.3658], ["N", 0.3333, 1.0, 0.3658], ["N", 0.1667, 0.1667, 0.3658], ["N", 0.3333, 0.5, 0.3658], ["N", 0.5, 0.8333, 0.3658], ["N", 0.5, 0.3333, 0.3658], ["N", 0.6667, 0.6667, 0.3658], ["N", 0.8333, 1.0, 0.3658], ["N", 0.6667, 0.1667, 0.3658], ["N", 0.8333, 0.5, 0.3658], ["N", 0.0, 0.8333, 0.3658], ["N", 1.0, 0.3333, 0.3658], ["H", 0.3333, 1.0, 0.3439], ["H", 0.1667, 0.1667, 0.3439], ["H", 0.3333, 0.5, 0.3439], ["H", 0.5, 0.8333, 0.3439], ["H", 0.6667, 0.6667, 0.3439], ["H", 0.6667, 0.1667, 0.3439], ["H", 0.8333, 0.5, 0.3439], ["H", 0.0, 0.8333, 0.3439], ["H", 1.0, 0.3333, 0.3439], ["Ga", 0.9997, 0.5021, 0.9999], ["Ga", 0.1671, 0.8351, 0.0006], ["Ga", 0.9971, 0.003, 0.9997], ["Ga", 0.1657, 0.3359, 0.0013], ["Ga", 0.3357, 0.6673, 1.0], ["Ga", 0.327, 0.1668, 0.9995], ["Ga", 0.4989, 0.4989, 0.0001], ["Ga", 0.6662, 0.8373, 0.0001], ["Ga", 0.4946, 0.9981, 0.0016], ["Ga", 0.6634, 0.3303, 0.0003], ["Ga", 0.8354, 0.6673, 0.9985], ["Ga", 0.8323, 0.1715, 0.0001], ["N", 0.1682, 0.666, 0.014], ["N", 0.3301, 0.003, 0.0142], ["N", 0.1622, 0.1685, 0.0145], ["N", 0.3334, 0.5003, 0.0145], ["N", 0.4994, 0.8331, 0.0148], ["N", 0.497, 0.3312, 0.0134], ["N", 0.6679, 0.6685, 0.012], ["N", 0.8319, 0.004, 0.014], ["N", 0.6636, 0.1638, 0.0142], ["N", 0.8307, 0.498, 0.0136], ["N", 0.9983, 0.8369, 0.0135], ["N", 0.9985, 0.3362, 0.0139], ["Ga", 0.1672, 0.6664, 0.0556], ["Ga", 0.3326, 0.0005, 0.0558], ["Ga", 0.166, 0.1666, 0.0559], ["Ga", 0.3335, 0.5003, 0.0559], ["Ga", 0.5, 0.833, 0.056], ["Ga", 0.4994, 0.3327, 0.0554], ["Ga", 0.6674, 0.6671, 0.0549], ["Ga", 0.8335, 0.0007, 0.0556], ["Ga", 0.6665, 0.1661, 0.0559], ["Ga", 0.8332, 0.4998, 0.0554], ["Ga", 0.9996, 0.834, 0.0553], ["Ga", 0.9998, 0.3339, 0.0558], ["N", 0.0, 0.5, 0.0695], ["N", 0.1667, 0.8333, 0.0695], ["N", 0.0, 0.0, 0.0695], ["N", 0.1667, 0.3333, 0.0695], ["N", 0.3333, 0.6667, 0.0695], ["N", 0.3333, 0.1667, 0.0695], ["N", 0.5, 0.5, 0.0695], ["N", 0.6667, 0.8333, 0.0695], ["N", 0.5, 0.0, 0.0695], ["N", 0.6667, 0.3333, 0.0695], ["N", 0.8333, 0.6667, 0.0695], ["N", 0.8333, 0.1667, 0.0695], ["Ga", 0.0, 0.5, 0.1116], ["Ga", 0.1667, 0.8333, 0.1116], ["Ga", 0.0, 0.0, 0.1116], ["Ga", 0.1667, 0.3333, 0.1116], ["Ga", 0.3333, 0.6667, 0.1116], ["Ga", 0.3333, 0.1667, 0.1116], ["Ga", 0.5, 0.5, 0.1116], ["Ga", 0.6667, 0.8333, 0.1116], ["Ga", 0.5, 0.0, 0.1116], ["Ga", 0.6667, 0.3333, 0.1116], ["Ga", 0.8333, 0.6667, 0.1116], ["Ga", 0.8333, 0.1667, 0.1116], ["N", 0.1667, 0.6667, 0.1253], ["N", 0.3333, 1.0, 0.1253], ["N", 0.1667, 0.1667, 0.1253], ["N", 0.3333, 0.5, 0.1253], ["N", 0.5, 0.8333, 0.1253], ["N", 0.5, 0.3333, 0.1253], ["N", 0.6667, 0.6667, 0.1253], ["N", 0.8333, 1.0, 0.1253], ["N", 0.6667, 0.1667, 0.1253], ["N", 0.8333, 0.5, 0.1253], ["N", 0.0, 0.8333, 0.1253], ["N", 1.0, 0.3333, 0.1253], ["Ga", 0.1667, 0.6667, 0.1674], ["Ga", 0.3333, 1.0, 0.1674], ["Ga", 0.1667, 0.1667, 0.1674], ["Ga", 0.3333, 0.5, 0.1674], ["Ga", 0.5, 0.8333, 0.1674], ["Ga", 0.5, 0.3333, 0.1674], ["Ga", 0.6667, 0.6667, 0.1674], ["Ga", 0.8333, 1.0, 0.1674], ["Ga", 0.6667, 0.1667, 0.1674], ["Ga", 0.8333, 0.5, 0.1674], ["Ga", 0.0, 0.8333, 0.1674], ["Ga", 1.0, 0.3333, 0.1674], ["N", 0.0, 0.5, 0.1811], ["N", 0.1667, 0.8333, 0.1811], ["N", 0.0, 0.0, 0.1811], ["N", 0.1667, 0.3333, 0.1811], ["N", 0.3333, 0.6667, 0.1811], ["N", 0.3333, 0.1667, 0.1811], ["N", 0.5, 0.5, 0.1811], ["N", 0.6667, 0.8333, 0.1811], ["N", 0.5, 0.0, 0.1811], ["N", 0.6667, 0.3333, 0.1811], ["N", 0.8333, 0.6667, 0.1811], ["N", 0.8333, 0.1667, 0.1811], ["Ga", 0.0, 0.5, 0.2232], ["Ga", 0.1667, 0.8333, 0.2232], ["Ga", 0.0, 0.0, 0.2232], ["Ga", 0.1667, 0.3333, 0.2232], ["Ga", 0.3333, 0.6667, 0.2232], ["Ga", 0.3333, 0.1667, 0.2232], ["Ga", 0.5, 0.5, 0.2232], ["Ga", 0.6667, 0.8333, 0.2232], ["Ga", 0.5, 0.0, 0.2232], ["Ga", 0.6667, 0.3333, 0.2232], ["Ga", 0.8333, 0.6667, 0.2232], ["Ga", 0.8333, 0.1667, 0.2232], ["N", 0.1667, 0.6667, 0.2369], ["N", 0.3333, 1.0, 0.2369], ["N", 0.1667, 0.1667, 0.2369], ["N", 0.3333, 0.5, 0.2369], ["N", 0.5, 0.8333, 0.2369], ["N", 0.5, 0.3333, 0.2369], ["N", 0.6667, 0.6667, 0.2369], ["N", 0.8333, 1.0, 0.2369], ["N", 0.6667, 0.1667, 0.2369], ["N", 0.8333, 0.5, 0.2369], ["N", 0.0, 0.8333, 0.2369], ["N", 1.0, 0.3333, 0.2369], ["H", 0.3333, 1.0, 0.2588], ["H", 0.1667, 0.1667, 0.2588], ["H", 0.3333, 0.5, 0.2588], ["H", 0.5, 0.8333, 0.2588], ["H", 0.6667, 0.6667, 0.2588], ["H", 0.6667, 0.1667, 0.2588], ["H", 0.8333, 0.5, 0.2588], ["H", 0.0, 0.8333, 0.2588], ["H", 1.0, 0.3333, 0.2588], ["O", 0.1485, 0.8323, 0.6424], ["O", 0.6322, 0.1846, 0.807], ["O", 0.195, 0.9772, 0.7588], ["O", 0.2297, 0.8588, 0.8052], ["O", 0.0053, 0.5159, 0.9588], ["O", 0.1125, 0.0504, 0.706], ["Si", 0.9871, 0.1736, 0.6518], ["O", 1.0, 0.191, 0.9201], ["O", 0.3532, 0.157, 0.7972], ["O", 0.9088, 0.8066, 0.8757], ["Si", 0.6208, 0.3899, 0.8821], ["O", 0.8319, 0.0157, 0.8082], ["Ti", 0.7475, 0.6172, 0.7872], ["O", 0.6464, 0.4278, 0.7897], ["O", 0.6548, 0.0416, 0.9253], ["Ti", 0.5067, 0.0099, 0.6798], ["Si", 0.4179, 0.5647, 0.6612], ["O", 0.8485, 0.1722, 0.6399], ["Si", 0.0116, 0.6681, 0.9489], ["Ti", 0.0083, 0.1109, 0.8251], ["Ti", 0.8419, 0.6183, 0.8591], ["O", 0.6565, 0.7159, 0.7903], ["O", 0.1711, 0.5014, 0.9144], ["O", 0.4151, 0.0763, 0.8461], ["O", 0.8688, 0.3936, 0.7917], ["O", 0.8965, 0.4492, 0.7212], ["O", 0.837, 0.8963, 0.6973], ["O", 0.0391, 0.2911, 0.7971], ["O", 0.1406, 0.7207, 0.753], ["Ti", 0.9779, 0.6327, 0.731], ["O", 0.2036, 0.2271, 0.7654], ["O", 0.2691, 0.1501, 0.9618], ["O", 0.6489, 0.1729, 0.6935], ["O", 0.7953, 0.9175, 0.9071], ["O", 0.3065, 0.4881, 0.6869], ["O", 0.6132, 0.2688, 0.9027], ["Ti", 0.8204, 0.0254, 0.9383], ["Ti", 0.7124, 0.3233, 0.7168], ["Ti", 0.3046, 0.3356, 0.8743], ["O", 0.6666, 0.2607, 0.7532], ["O", 0.9779, 0.0299, 0.9603], ["O", 0.5769, 0.6195, 0.6755], ["Si", 0.9636, 0.0479, 0.7074], ["O", 0.6483, 0.2894, 0.9619], ["Ti", 0.8126, 0.2909, 0.8704], ["O", 0.2969, 0.7219, 0.8565], ["O", 0.1117, 0.5624, 0.8131], ["O", 0.6943, 0.8465, 0.6411], ["Ti", 0.3505, 0.7961, 0.7235], ["Ti", 0.0114, 0.6889, 0.6606], ["O", 0.3347, 0.9605, 0.6993], ["Si", 0.7001, 0.316, 0.7857], ["O", 0.9875, 0.5368, 0.6424], ["Ti", 0.2946, 0.1021, 0.7046], ["O", 0.362, 0.6439, 0.7345], ["O", 0.3909, 0.2207, 0.6754], ["Si", 0.2393, 0.8647, 0.7705], ["Si", 0.8298, 0.9012, 0.8743], ["O", 0.6416, 0.4261, 0.7011], ["O", 0.7004, 0.8154, 0.8526], ["Ti", 0.6749, 0.8535, 0.8152], ["Ti", 0.4908, 0.8544, 0.9409], ["O", 0.446, 0.6056, 0.9092], ["Ti", 0.0844, 0.8506, 0.8915], ["Ti", 0.2544, 0.061, 0.8302], ["Ti", 0.1509, 0.145, 0.9359], ["O", 0.8327, 0.6568, 0.822], ["Ti", 0.3129, 0.6296, 0.8899], ["O", 0.3817, 0.8021, 0.9095], ["O", 0.4515, 0.9567, 0.9634], ["O", 0.279, 0.3135, 0.9142], ["O", 0.977, 0.7172, 0.6981], ["O", 0.735, 0.3974, 0.8564], ["O", 0.4334, 0.4482, 0.6405], ["O", 0.5006, 0.8648, 0.6986], ["O", 0.1671, 0.3601, 0.9612], ["O", 0.3793, 0.6682, 0.961], ["O", 0.07, 0.004, 0.8125], ["Si", 0.2903, 0.1445, 0.7657], ["O", 0.3861, 0.2016, 0.7367], ["O", 0.13, 0.3977, 0.7318], ["O", 0.69, 0.1151, 0.8628], ["O", 0.9776, 0.1706, 0.6864], ["O", 0.1474, 0.7986, 0.9628], ["O", 0.476, 0.358, 0.8685], ["O", 0.4761, 0.4789, 0.961], ["O", 0.4919, 0.0019, 0.642], ["O", 0.8676, 0.6559, 0.9604], ["O", 0.5362, 0.8947, 0.818], ["O", 0.6392, 0.367, 0.641], ["Ti", 0.5556, 0.0545, 0.8341], ["O", 0.8485, 0.6991, 0.6447], ["Ti", 0.5435, 0.3924, 0.6679], ["Ti", 0.0665, 0.2577, 0.7573], ["O", 0.8484, 0.206, 0.9597], ["O", 0.9474, 0.3335, 0.8437], ["O", 0.0354, 0.6988, 0.9147], ["O", 0.3898, 0.9033, 0.7566], ["O", 0.1837, 0.6397, 0.7022], ["Ti", 0.1664, 0.7207, 0.8359], ["Si", 0.2385, 0.5332, 0.713], ["Si", 0.9937, 0.401, 0.8114], ["O", 0.1707, 0.8922, 0.8568], ["O", 0.8694, 0.3314, 0.9093], ["O", 0.6754, 0.8804, 0.9609], ["O", 0.2101, 0.1927, 0.847], ["O", 0.8588, 0.6501, 0.756], ["O", 0.0065, 0.6288, 0.8607], ["Ti", 0.355, 0.497, 0.9401], ["O", 0.7135, 0.5527, 0.8901], ["O", 0.991, 0.032, 0.6416], ["O", 0.9435, 0.0981, 0.7393], ["O", 0.1328, 0.0091, 0.9103], ["Ti", 0.6979, 0.2236, 0.9328], ["Ti", 0.7542, 0.7779, 0.667], ["Ti", 0.0282, 0.3584, 0.9344], ["O", 0.1283, 0.3102, 0.6406], ["O", 0.3852, 0.6625, 0.6415], ["O", 0.2885, 0.4781, 0.8639], ["O", 0.9382, 0.0531, 0.8612]]}, "structure_after_r2scan": {"lattice_angstrom": [[9.567, 5.524, 0.0], [-9.567, 5.524, 0.0], [0.0, 0.0, 46.551]], "sites_fractional": [["Ga", 0.0012, 0.5032, 0.6043], ["Ga", 0.167, 0.8337, 0.6034], ["Ga", 0.9977, 0.0006, 0.603], ["Ga", 0.1635, 0.3343, 0.6024], ["Ga", 0.3398, 0.6662, 0.6042], ["Ga", 0.3316, 0.1664, 0.5961], ["Ga", 0.4925, 0.4936, 0.6015], ["Ga", 0.6685, 0.8374, 0.6022], ["Ga", 0.5028, 0.0012, 0.6033], ["Ga", 0.6684, 0.3364, 0.6029], ["Ga", 0.8328, 0.6689, 0.6035], ["Ga", 0.8339, 0.1685, 0.6024], ["N", 0.1729, 0.6689, 0.5903], ["N", 0.3339, 0.9997, 0.5893], ["N", 0.1659, 0.167, 0.5882], ["N", 0.3302, 0.498, 0.5882], ["N", 0.501, 0.8345, 0.5891], ["N", 0.5, 0.3321, 0.588], ["N", 0.6629, 0.6635, 0.5902], ["N", 0.8331, 0.0011, 0.5877], ["N", 0.667, 0.1699, 0.5895], ["N", 0.8339, 0.5037, 0.5894], ["N", 0.9995, 0.8345, 0.5893], ["N", 0.999, 0.3387, 0.5885], ["Ga", 0.1677, 0.6662, 0.548], ["Ga", 0.3334, 0.9982, 0.5466], ["Ga", 0.1649, 0.1667, 0.5462], ["Ga", 0.3322, 0.4999, 0.5468], ["Ga", 0.5, 0.833, 0.5473], ["Ga", 0.5015, 0.3344, 0.546], ["Ga", 0.6668, 0.6667, 0.5474], ["Ga", 0.8333, 0.0003, 0.5467], ["Ga", 0.6672, 0.1672, 0.5474], ["Ga", 0.8342, 0.5009, 0.5474], ["Ga", 0.9998, 0.8336, 0.5474], ["Ga", 0.9996, 0.3346, 0.5471], ["N", 0.0, 0.5, 0.5332], ["N", 0.1667, 0.8333, 0.5332], ["N", 0.0, 0.0, 0.5332], ["N", 0.1667, 0.3333, 0.5332], ["N", 0.3333, 0.6667, 0.5332], ["N", 0.3333, 0.1667, 0.5332], ["N", 0.5, 0.5, 0.5332], ["N", 0.6667, 0.8333, 0.5332], ["N", 0.5, 0.0, 0.5332], ["N", 0.6667, 0.3333, 0.5332], ["N", 0.8333, 0.6667, 0.5332], ["N", 0.8333, 0.1667, 0.5332], ["Ga", 0.0, 0.5, 0.4911], ["Ga", 0.1667, 0.8333, 0.4911], ["Ga", 0.0, 0.0, 0.4911], ["Ga", 0.1667, 0.3333, 0.4911], ["Ga", 0.3333, 0.6667, 0.4911], ["Ga", 0.3333, 0.1667, 0.4911], ["Ga", 0.5, 0.5, 0.4911], ["Ga", 0.6667, 0.8333, 0.4911], ["Ga", 0.5, 0.0, 0.4911], ["Ga", 0.6667, 0.3333, 0.4911], ["Ga", 0.8333, 0.6667, 0.4911], ["Ga", 0.8333, 0.1667, 0.4911], ["N", 0.1667, 0.6667, 0.4774], ["N", 0.3333, 1.0, 0.4774], ["N", 0.1667, 0.1667, 0.4774], ["N", 0.3333, 0.5, 0.4774], ["N", 0.5, 0.8333, 0.4774], ["N", 0.5, 0.3333, 0.4774], ["N", 0.6667, 0.6667, 0.4774], ["N", 0.8333, 1.0, 0.4774], ["N", 0.6667, 0.1667, 0.4774], ["N", 0.8333, 0.5, 0.4774], ["N", 0.0, 0.8333, 0.4774], ["N", 1.0, 0.3333, 0.4774], ["Ga", 0.1667, 0.6667, 0.4353], ["Ga", 0.3333, 1.0, 0.4353], ["Ga", 0.1667, 0.1667, 0.4353], ["Ga", 0.3333, 0.5, 0.4353], ["Ga", 0.5, 0.8333, 0.4353], ["Ga", 0.5, 0.3333, 0.4353], ["Ga", 0.6667, 0.6667, 0.4353], ["Ga", 0.8333, 1.0, 0.4353], ["Ga", 0.6667, 0.1667, 0.4353], ["Ga", 0.8333, 0.5, 0.4353], ["Ga", 0.0, 0.8333, 0.4353], ["Ga", 1.0, 0.3333, 0.4353], ["N", 0.0, 0.5, 0.4216], ["N", 0.1667, 0.8333, 0.4216], ["N", 0.0, 0.0, 0.4216], ["N", 0.1667, 0.3333, 0.4216], ["N", 0.3333, 0.6667, 0.4216], ["N", 0.3333, 0.1667, 0.4216], ["N", 0.5, 0.5, 0.4216], ["N", 0.6667, 0.8333, 0.4216], ["N", 0.5, 0.0, 0.4216], ["N", 0.6667, 0.3333, 0.4216], ["N", 0.8333, 0.6667, 0.4216], ["N", 0.8333, 0.1667, 0.4216], ["Ga", 0.0, 0.5, 0.3796], ["Ga", 0.1667, 0.8333, 0.3796], ["Ga", 0.0, 0.0, 0.3796], ["Ga", 0.1667, 0.3333, 0.3796], ["Ga", 0.3333, 0.6667, 0.3796], ["Ga", 0.3333, 0.1667, 0.3796], ["Ga", 0.5, 0.5, 0.3796], ["Ga", 0.6667, 0.8333, 0.3796], ["Ga", 0.5, 0.0, 0.3796], ["Ga", 0.6667, 0.3333, 0.3796], ["Ga", 0.8333, 0.6667, 0.3796], ["Ga", 0.8333, 0.1667, 0.3796], ["N", 0.1667, 0.6667, 0.3658], ["N", 0.3333, 1.0, 0.3658], ["N", 0.1667, 0.1667, 0.3658], ["N", 0.3333, 0.5, 0.3658], ["N", 0.5, 0.8333, 0.3658], ["N", 0.5, 0.3333, 0.3658], ["N", 0.6667, 0.6667, 0.3658], ["N", 0.8333, 1.0, 0.3658], ["N", 0.6667, 0.1667, 0.3658], ["N", 0.8333, 0.5, 0.3658], ["N", 0.0, 0.8333, 0.3658], ["N", 1.0, 0.3333, 0.3658], ["H", 0.3333, 1.0, 0.3439], ["H", 0.1667, 0.1667, 0.3439], ["H", 0.3333, 0.5, 0.3439], ["H", 0.5, 0.8333, 0.3439], ["H", 0.6667, 0.6667, 0.3439], ["H", 0.6667, 0.1667, 0.3439], ["H", 0.8333, 0.5, 0.3439], ["H", 0.0, 0.8333, 0.3439], ["H", 1.0, 0.3333, 0.3439], ["Ga", 0.0017, 0.5006, 0.9999], ["Ga", 0.1686, 0.8329, 0.0003], ["Ga", 0.9991, 0.0015, 0.9999], ["Ga", 0.1681, 0.3349, 0.0014], ["Ga", 0.3382, 0.6658, 0.9998], ["Ga", 0.3289, 0.1653, 0.9997], ["Ga", 0.5012, 0.4973, 0.0004], ["Ga", 0.6685, 0.836, 0.0001], ["Ga", 0.4965, 0.9965, 0.0013], ["Ga", 0.6655, 0.3288, 1.0], ["Ga", 0.838, 0.6656, 0.9982], ["Ga", 0.8345, 0.1703, 0.0001], ["N", 0.1704, 0.6645, 0.0139], ["N", 0.3318, 0.001, 0.0139], ["N", 0.1643, 0.1674, 0.0144], ["N", 0.3357, 0.4992, 0.0145], ["N", 0.5014, 0.8319, 0.0147], ["N", 0.4993, 0.3294, 0.0134], ["N", 0.6705, 0.6674, 0.012], ["N", 0.834, 0.0032, 0.0139], ["N", 0.6656, 0.1625, 0.014], ["N", 0.8327, 0.4966, 0.0135], ["N", 0.0005, 0.8354, 0.0134], ["N", 0.0008, 0.3352, 0.0138], ["Ga", 0.1675, 0.6662, 0.0556], ["Ga", 0.3328, 0.0002, 0.0557], ["Ga", 0.1662, 0.1665, 0.0559], ["Ga", 0.3337, 0.5003, 0.056], ["Ga", 0.5001, 0.8329, 0.056], ["Ga", 0.4997, 0.3324, 0.0555], ["Ga", 0.6678, 0.667, 0.0549], ["Ga", 0.8336, 0.0007, 0.0556], ["Ga", 0.6666, 0.166, 0.0558], ["Ga", 0.8333, 0.4997, 0.0554], ["Ga", 0.9999, 0.8337, 0.0553], ["Ga", 0.0001, 0.3339, 0.0558], ["N", 0.0, 0.5, 0.0695], ["N", 0.1667, 0.8333, 0.0695], ["N", 0.0, 0.0, 0.0695], ["N", 0.1667, 0.3333, 0.0695], ["N", 0.3333, 0.6667, 0.0695], ["N", 0.3333, 0.1667, 0.0695], ["N", 0.5, 0.5, 0.0695], ["N", 0.6667, 0.8333, 0.0695], ["N", 0.5, 0.0, 0.0695], ["N", 0.6667, 0.3333, 0.0695], ["N", 0.8333, 0.6667, 0.0695], ["N", 0.8333, 0.1667, 0.0695], ["Ga", 0.0, 0.5, 0.1116], ["Ga", 0.1667, 0.8333, 0.1116], ["Ga", 0.0, 0.0, 0.1116], ["Ga", 0.1667, 0.3333, 0.1116], ["Ga", 0.3333, 0.6667, 0.1116], ["Ga", 0.3333, 0.1667, 0.1116], ["Ga", 0.5, 0.5, 0.1116], ["Ga", 0.6667, 0.8333, 0.1116], ["Ga", 0.5, 0.0, 0.1116], ["Ga", 0.6667, 0.3333, 0.1116], ["Ga", 0.8333, 0.6667, 0.1116], ["Ga", 0.8333, 0.1667, 0.1116], ["N", 0.1667, 0.6667, 0.1253], ["N", 0.3333, 1.0, 0.1253], ["N", 0.1667, 0.1667, 0.1253], ["N", 0.3333, 0.5, 0.1253], ["N", 0.5, 0.8333, 0.1253], ["N", 0.5, 0.3333, 0.1253], ["N", 0.6667, 0.6667, 0.1253], ["N", 0.8333, 1.0, 0.1253], ["N", 0.6667, 0.1667, 0.1253], ["N", 0.8333, 0.5, 0.1253], ["N", 0.0, 0.8333, 0.1253], ["N", 1.0, 0.3333, 0.1253], ["Ga", 0.1667, 0.6667, 0.1674], ["Ga", 0.3333, 1.0, 0.1674], ["Ga", 0.1667, 0.1667, 0.1674], ["Ga", 0.3333, 0.5, 0.1674], ["Ga", 0.5, 0.8333, 0.1674], ["Ga", 0.5, 0.3333, 0.1674], ["Ga", 0.6667, 0.6667, 0.1674], ["Ga", 0.8333, 1.0, 0.1674], ["Ga", 0.6667, 0.1667, 0.1674], ["Ga", 0.8333, 0.5, 0.1674], ["Ga", 0.0, 0.8333, 0.1674], ["Ga", 1.0, 0.3333, 0.1674], ["N", 0.0, 0.5, 0.1811], ["N", 0.1667, 0.8333, 0.1811], ["N", 0.0, 0.0, 0.1811], ["N", 0.1667, 0.3333, 0.1811], ["N", 0.3333, 0.6667, 0.1811], ["N", 0.3333, 0.1667, 0.1811], ["N", 0.5, 0.5, 0.1811], ["N", 0.6667, 0.8333, 0.1811], ["N", 0.5, 0.0, 0.1811], ["N", 0.6667, 0.3333, 0.1811], ["N", 0.8333, 0.6667, 0.1811], ["N", 0.8333, 0.1667, 0.1811], ["Ga", 0.0, 0.5, 0.2232], ["Ga", 0.1667, 0.8333, 0.2232], ["Ga", 0.0, 0.0, 0.2232], ["Ga", 0.1667, 0.3333, 0.2232], ["Ga", 0.3333, 0.6667, 0.2232], ["Ga", 0.3333, 0.1667, 0.2232], ["Ga", 0.5, 0.5, 0.2232], ["Ga", 0.6667, 0.8333, 0.2232], ["Ga", 0.5, 0.0, 0.2232], ["Ga", 0.6667, 0.3333, 0.2232], ["Ga", 0.8333, 0.6667, 0.2232], ["Ga", 0.8333, 0.1667, 0.2232], ["N", 0.1667, 0.6667, 0.2369], ["N", 0.3333, 1.0, 0.2369], ["N", 0.1667, 0.1667, 0.2369], ["N", 0.3333, 0.5, 0.2369], ["N", 0.5, 0.8333, 0.2369], ["N", 0.5, 0.3333, 0.2369], ["N", 0.6667, 0.6667, 0.2369], ["N", 0.8333, 1.0, 0.2369], ["N", 0.6667, 0.1667, 0.2369], ["N", 0.8333, 0.5, 0.2369], ["N", 0.0, 0.8333, 0.2369], ["N", 1.0, 0.3333, 0.2369], ["H", 0.3333, 1.0, 0.2588], ["H", 0.1667, 0.1667, 0.2588], ["H", 0.3333, 0.5, 0.2588], ["H", 0.5, 0.8333, 0.2588], ["H", 0.6667, 0.6667, 0.2588], ["H", 0.6667, 0.1667, 0.2588], ["H", 0.8333, 0.5, 0.2588], ["H", 0.0, 0.8333, 0.2588], ["H", 1.0, 0.3333, 0.2588], ["O", 0.1521, 0.8356, 0.6426], ["O", 0.643, 0.1693, 0.8064], ["O", 0.2007, 0.9578, 0.7582], ["O", 0.2374, 0.8467, 0.8057], ["O", 0.0095, 0.5116, 0.9587], ["O", 0.1284, 0.0419, 0.7049], ["Si", 0.9954, 0.1718, 0.652], ["O", 0.0045, 0.1857, 0.9202], ["O", 0.3621, 0.1366, 0.7967], ["O", 0.9184, 0.7982, 0.8752], ["Si", 0.6269, 0.3823, 0.8809], ["O", 0.8376, 0.9932, 0.808], ["Ti", 0.7389, 0.5991, 0.7876], ["O", 0.6481, 0.4101, 0.7915], ["O", 0.6639, 0.0378, 0.9249], ["Ti", 0.5349, 0.0089, 0.6793], ["Si", 0.4238, 0.555, 0.661], ["O", 0.8556, 0.1701, 0.6407], ["Si", 0.0156, 0.6633, 0.9487], ["Ti", 0.0151, 0.0912, 0.8244], ["Ti", 0.85, 0.6099, 0.8579], ["O", 0.643, 0.6907, 0.7919], ["O", 0.1788, 0.4968, 0.9145], ["O", 0.4247, 0.065, 0.8465], ["O", 0.8767, 0.3848, 0.7921], ["O", 0.9094, 0.4439, 0.722], ["O", 0.8522, 0.8919, 0.6969], ["O", 0.0433, 0.2757, 0.7971], ["O", 0.1143, 0.6906, 0.7585], ["Ti", 0.9711, 0.6236, 0.733], ["O", 0.2129, 0.2096, 0.7666], ["O", 0.2743, 0.1465, 0.9618], ["O", 0.6729, 0.1747, 0.6928], ["O", 0.8053, 0.9107, 0.9073], ["O", 0.3193, 0.4735, 0.6874], ["O", 0.6222, 0.2641, 0.9019], ["Ti", 0.8268, 0.0211, 0.938], ["Ti", 0.726, 0.3201, 0.717], ["Ti", 0.3068, 0.3209, 0.874], ["O", 0.6759, 0.2538, 0.753], ["O", 0.9825, 0.0259, 0.9604], ["O", 0.5838, 0.6147, 0.6751], ["Si", 0.9812, 0.0428, 0.7068], ["O", 0.656, 0.2881, 0.9615], ["Ti", 0.8196, 0.2852, 0.8702], ["O", 0.3068, 0.7119, 0.8565], ["O", 0.1245, 0.5482, 0.8132], ["O", 0.6965, 0.8476, 0.6414], ["Ti", 0.3948, 0.7897, 0.723], ["Ti", 0.0113, 0.6915, 0.6601], ["O", 0.3679, 0.9586, 0.6994], ["Si", 0.7078, 0.3042, 0.7861], ["O", 0.9928, 0.5401, 0.6426], ["Ti", 0.3109, 0.0896, 0.7038], ["O", 0.4076, 0.6365, 0.7344], ["O", 0.4052, 0.2142, 0.6755], ["Si", 0.2351, 0.8392, 0.7708], ["Si", 0.8376, 0.8909, 0.8746], ["O", 0.6553, 0.4236, 0.7011], ["O", 0.7046, 0.8036, 0.8538], ["Ti", 0.6766, 0.8362, 0.8161], ["Ti", 0.4983, 0.851, 0.941], ["O", 0.4534, 0.5965, 0.9095], ["Ti", 0.0936, 0.8458, 0.8919], ["Ti", 0.2626, 0.0441, 0.8301], ["Ti", 0.155, 0.139, 0.936], ["O", 0.8397, 0.6506, 0.8207], ["Ti", 0.3216, 0.6208, 0.8899], ["O", 0.3904, 0.7942, 0.9094], ["O", 0.4593, 0.9555, 0.9629], ["O", 0.2816, 0.3049, 0.914], ["O", 0.999, 0.7129, 0.6987], ["O", 0.7392, 0.3877, 0.8551], ["O", 0.4407, 0.4408, 0.6403], ["O", 0.5437, 0.8692, 0.6976], ["O", 0.1716, 0.3562, 0.9612], ["O", 0.3841, 0.6644, 0.961], ["O", 0.0764, 0.9825, 0.8128], ["Si", 0.2977, 0.1244, 0.7654], ["O", 0.394, 0.185, 0.7365], ["O", 0.1575, 0.397, 0.7343], ["O", 0.6999, 0.1077, 0.8632], ["O", 0.9924, 0.167, 0.6867], ["O", 0.1513, 0.7949, 0.9625], ["O", 0.4801, 0.3474, 0.8679], ["O", 0.479, 0.4727, 0.9615], ["O", 0.5033, 0.9994, 0.6419], ["O", 0.8728, 0.6537, 0.9602], ["O", 0.5417, 0.882, 0.8187], ["O", 0.6508, 0.3661, 0.6411], ["Ti", 0.5657, 0.0439, 0.8344], ["O", 0.8485, 0.6989, 0.6446], ["Ti", 0.5546, 0.3881, 0.6683], ["Ti", 0.0819, 0.2483, 0.758], ["O", 0.854, 0.2023, 0.9596], ["O", 0.954, 0.3247, 0.8437], ["O", 0.0394, 0.6906, 0.9143], ["O", 0.3822, 0.869, 0.7568], ["O", 0.23, 0.6458, 0.7057], ["Ti", 0.1743, 0.706, 0.8358], ["Si", 0.2714, 0.5278, 0.7155], ["Si", 0.0014, 0.3888, 0.8114], ["O", 0.1795, 0.8792, 0.8574], ["O", 0.8764, 0.3271, 0.9092], ["O", 0.6794, 0.8759, 0.9609], ["O", 0.2175, 0.1769, 0.8461], ["O", 0.8366, 0.6312, 0.754], ["O", 0.0112, 0.6129, 0.8594], ["Ti", 0.3591, 0.4914, 0.9405], ["O", 0.7197, 0.5457, 0.8884], ["O", 0.9975, 0.0302, 0.6413], ["O", 0.9615, 0.0908, 0.7391], ["O", 0.1386, 0.0044, 0.9101], ["Ti", 0.7041, 0.2196, 0.9327], ["Ti", 0.7561, 0.7771, 0.6669], ["Ti", 0.0331, 0.3544, 0.9345], ["O", 0.1353, 0.3096, 0.6406], ["O", 0.3873, 0.6521, 0.6419], ["O", 0.2926, 0.4646, 0.8643], ["O", 0.9457, 0.0413, 0.8607]]}, "definitions": "The barrier for holes is the channel's valence edge less the insulator's, and that for electrons is the insulator's conduction edge less the channel's. By our own rule, the glass's valence edge passes over one filled level for every 20 anions, which in oxides usually puts it 0.2 to 0.7 eV under the highest, and with nitrogen can put it further. Its conduction edge passes over up to as many empty levels that are spread over fewer than ten atoms.", "run_times": ["r²SCAN and HSE06 on the channel's crystal (4 atoms): 11 s on 16 vCPUs (Intel Xeon).", "melt, quench and vibrations of the glass with PET-MAD, 6 runs (108 atoms): 1,566 to 6,342 s each on 4 vCPUs (AMD EPYC, Intel Xeon).", "r²SCAN relaxation of the glass in the DFT code, 6 runs (108 atoms): 240 to 844 s each on 16 vCPUs (AMD EPYC, Intel Xeon).", "levels of the glass in the DFT code, once with HSE06 and twice with dielectric-dependent PBE0, 6 runs (108 atoms): 323 to 597 s each on 16 vCPUs (AMD EPYC, Intel Xeon).", "melt and quench of the insulator on the channel with PET-MAD, 10 runs (288 atoms): 928 to 2,780 s each on 16 vCPUs (AMD EPYC, Intel Xeon).", "r²SCAN relaxation of the stack in the DFT code, 10 runs (378 atoms): 370 to 605 s each on 16 vCPUs (AMD EPYC, Intel Xeon)."]}